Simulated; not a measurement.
{"material": "A free film of cubic (Fm-3m) HfO2 with (110) faces, 8 layers of cations thick, at its crystal's own lattice, with 3 × (H2O taken up) on each face of the cell", "series": ["A free film of cubic (Fm-3m) HfO2 with (110) faces, 8 layers of cations thick, at its crystal's own lattice, with both faces ended alike. What changes is the ending.", "A free film of HfO2 with faces that come from the fluorite cube's {110}, 8 layers of cations thick, at its crystal's own lattice, with 3 × (H2O taken up) on each face of the cell. What changes is the phase and its face.", "A free film of cubic (Fm-3m) HfO2 with (110) faces, 8 layers of cations thick, at its crystal's own lattice, with n × (H2O taken up) on each face of the cell. What changes is the number n.", "A free film of a compound in the phase cubic (Fm-3m) with (110) faces, 8 layers of cations thick, at its crystal's own lattice, with 3 × (H2O taken up) on each face of the cell. What changes is the compound."], "method": "Plane-wave PAW DFT in VASP 6.6.1, with static nuclei and a 600 eV cutoff, on a neutral periodic film of Hf16O38H12 with 14 Å of vacuum and a dipole correction. It was cut from the crystal's r²SCAN+rVV10 structure (indexed on a cell of 5.040, 5.040 and 5.040 Å at 90.0°, 90.0° and 90.0°), with a face of 5.040 × 7.127 Å at 90.0°. Energies are on a 2×1 k-mesh that is shifted off Γ. Levels are on a 2×2 one with Γ, which can miss a band's edge, and so are HSE06's energies, as differences from r²SCAN+rVV10's. One-shot HSE06 is HSE06's energy and levels on r²SCAN+rVV10's orbitals, without self-consistency. There is no vibrational energy, substrate or electrode. The learned potential PET-MAD, with an electrostatic term of ours, relaxed 693 arrangements of a face on 1 cut of the crystal, with the inside held, and then 94 whole films. It also relaxed 1 start made from the forms that like films take at another thickness or strain, in a smaller cell or in a like compound. With steps from PET-MAD, r²SCAN+rVV10 relaxed 5 structures, and this is the lowest. The others ended +0.01, +0.30, +0.31 and +1.60 eV from it. One that only DFT keeps may have little or no barrier against leaving its phase. No larger cell was searched, and no other phase unless this film or a like one fell into it. Every atom was free, with no symmetry. The other functionals' values are single points on that structure and on its crystal's. By our own marks, a film keeps its phase if at most a twentieth of its middle layers' bonds break, as few are new, and as vectors they lie within 0.11 Å of the crystal's on average. A bond that moves by over 1.2 Å counts as broken.", "known_errors": ["r²SCAN+rVV10's adsorption energies of water, with no vibrations, against 10 heats measured on oxides' powders: 39% off on average (our mark is 25%), and 10 are too large in size; the changes between them are 59% off (mark 50%), and 26 of 33 go the right way. This missed our marks.", "r²SCAN+rVV10's adsorption energies of water and ammonia, with no vibrations, against 6 from thermal desorption off single faces of TiO2 and MgO: 24% off on average (our mark is 25%), and 5 are too large in size; the changes between them are 40% off (mark 50%), and 6 of 6 go the right way. This met our marks.", "r²SCAN+rVV10's surface energies with water, against 7 measured on powders: 62% off on average (our mark is 25%), and 0 are too large in size; the changes between them are 92% off (mark 50%), and 13 of 17 go the right way. This missed our marks.", "The crystals' ionisation energies in HSE06, one-shot or self-consistent, against 9 from photoemission on oxides and GaN: 7% off on average (our mark is 10%), and 3 are too large in size; the changes between them are 71% off (mark 50%), and 24 of 27 go the right way. This missed our marks.", "A search with twice the effort, from another seed, found a lower form, by over 0.02 J/m², in 3 of 34 films with an ending or moved ions that keep their phase. The largest gain was 0.09 J/m², or 8% of their mean surface energy.", "The records give the forms so found, but a film with no such start may have missed as much.", "With hydrogen on the faces, the levels depend on which of several nearly tied arrangements is lowest. In 33 of our first 94 watered films with several forms, those within 0.1 eV of each other differed by over 0.5 eV in the vacuum's step, and by up to 1.9 eV, or 30% of an ionisation energy.", "In PBEsol, Quantum ESPRESSO's energies for each area differ from VASP's by 1.1% on average, in 82 of our bare films.", "On average over the 348 of our bare HfO2 films that had both, one-shot HSE06 differs from self-consistent HSE06 by 0.3% in the energy for each area, +0.05 eV (+0.6%) in the ionisation energy and +0.13 eV (+2.5%) in the gap.", "Another code, our DFT code, with its own PAW files, puts the polar, antipolar and tetragonal crystals' r²SCAN+rVV10 energies over the monoclinic's within 2.1 meV per cation of VASP's, and within 3.5%."], "doubts": ["Some of these results are doubtful; see the notes after them."], "thickness_at_the_crystal's_density_nm": 1.43, "r²SCAN+rVV10_phase": "Of the 96 bonds that its middle has as cut, it has broken 12, and it has made 0 new. As vectors they lie 0.58 Å from the crystal's. The coordination there is 6.8. So it has left its phase, as it was cut. Of the compound's crystals that we calculated, each turned and strained to fit, the nearest to its middle is polar orthorhombic (Pca2₁), with the atoms a root-mean-square 0.05 Å off, and the next is rhombohedral (R3), at 0.28 Å.", "energies": {"about": "The film's energy over that of its crystal and the gases, for the area of its two faces, so it's their mean. The cell takes up 6 H2O, as free molecules at 0 K.", "excess_energy_J_per_m2": {"r²SCAN+rVV10": -0.768, "r²SCAN": -0.871, "PBEsol": -0.825, "LDA": -1.055, "one-shot HSE06": -0.773}, "the_compound's_usual_phase": "monoclinic (P2₁/c)", "the_film's_energy_over_that_phase's_crystal_and_the_gases_meV_per_cation": {"r²SCAN+rVV10": -12.2, "r²SCAN": -10.9, "PBEsol": -27.9, "LDA": -129.6, "one-shot HSE06": 21.4}, "its_own_crystal's_part_of_that_meV_per_cation": {"r²SCAN+rVV10": 203.1, "r²SCAN": 233.2, "PBEsol": 203.4, "LDA": 166.0, "one-shot HSE06": 238.1}, "coverage": "8.35 × (H2O taken up) per nm²", "energy_of_the_change_from_the_bare_film_eV": {"for": "each (H2O taken up)", "r²SCAN+rVV10": -1.806, "r²SCAN": -1.654, "PBEsol": -1.554, "LDA": -1.921, "one-shot HSE06": -1.468, "methods_agree_on_the_sign": "yes"}}, "r²SCAN+rVV10_stress": {"about": "The film's stress beyond its crystal's, as the mean of its two faces. It's positive where a face would shrink, and x is along the cell's first axis.", "excess_stress_N_per_m": {"xx": -1.93, "yy": -5.33, "xy": -0.1}}, "levels_eV": {"the_top's_vacuum_over_the_bottom's": {"r²SCAN+rVV10": 1.42, "r²SCAN": 1.43, "PBEsol": 1.37, "LDA": 1.39}, "about_the_edges": "Against the vacuum beside each face. The film's own edges are its last filled and first empty levels, wherever in the film they lie.", "the_film's_own_edges": {"r²SCAN+rVV10": {"top": {"ionisation_energy": 7.25, "electron_affinity": 2.18}, "bottom": {"ionisation_energy": 5.82, "electron_affinity": 0.75}, "gap": 5.07}, "one-shot HSE06": {"top": {"ionisation_energy": 8.0, "electron_affinity": 2.11}, "bottom": {"ionisation_energy": 6.58, "electron_affinity": 0.68}, "gap": 5.89}}}, "r²SCAN+rVV10_structure": {"about": "Coordinations are Hoppe's effective ones, with their weighted bond lengths. An anion's charge is Bader's, with its hydrogens'. A face's anions are those down to 1.2 Å under its outer layer of cations.", "space_group_within_0.05_A": "P1", "its_cut_leaves_two_like_faces": true, "the_crystal": {"coordination": 8.0, "bond_A": 2.182, "bader_charge_e": 2.7, "anions": ["8 O on 4 cations at 2.18 Å, -1.35 e"]}, "layers_of_cations_from_the_top": {"coordination": [6.1, 6.6, 6.8, 6.8, 6.8, 6.8, 6.6, 6.7], "bond_A": [2.088, 2.111, 2.122, 2.121, 2.122, 2.124, 2.117, 2.119], "bader_charge_e": [2.66, 2.66, 2.66, 2.66, 2.66, 2.66, 2.66, 2.68]}, "spacings_between_them_A": [1.62, 2.029, 1.613, 2.031, 1.618, 2.017, 1.633], "their_changes_from_the_crystal's_percent": [-9.1, 13.9, -9.5, 14.0, -9.2, 13.2, -8.4], "each_face's_anions_and_any_foreign_ones_inside": {"top": ["3 O on 3 cations at 2.06 Å, -1.31 e", "2 OH on 1 cation at 2.00 Å, -0.67 e", "1 OH on 2 cations at 2.17 Å, -0.69 e", "1 OH on 3 cations at 2.25 Å, -0.69 e", "1 OH2 on 0 cations, +0.01 e"], "bottom": ["3 O on 3 cations at 2.07 Å, -1.31 e", "2 OH on 1 cation at 2.09 Å, -0.69 e", "1 OH on 2 cations at 2.16 Å, -0.69 e", "1 OH on 3 cations at 2.25 Å, -0.68 e", "1 OH2 on 1 cation at 2.21 Å, -0.01 e"]}, "cell_A": [[5.04, 0.0, 0.0], [0.0, 7.127, 0.0], [0.0, 0.0, 31.8]], "fractional_positions": {"H": "0.1742 0.6184 0.7795; 0.6782 0.2996 0.7779; 0.2147 0.4069 0.7750; 0.4637 0.9368 0.7710; 0.8992 0.5184 0.7354; 0.1165 0.0613 0.7307; 0.6363 0.1925 0.2731; 0.4122 0.7351 0.2692; 0.4417 0.4167 0.2463; 0.2011 0.2675 0.2407; 0.8209 0.3999 0.2242; 0.0362 0.9825 0.2205", "O": "0.0761 0.5003 0.7794; 0.5435 0.2432 0.7605; 0.4077 0.8242 0.7565; 0.7829 0.5268 0.7098; 0.1390 0.1449 0.7071; 0.2903 0.5065 0.6957; 0.6623 0.0066 0.6835; 0.1567 0.8068 0.6660; 0.7591 0.3047 0.6418; 0.6723 0.6875 0.6377; 0.2611 0.2702 0.6375; 0.7618 0.0063 0.5926; 0.1669 0.6028 0.5917; 0.2603 0.9813 0.5885; 0.6625 0.4849 0.5649; 0.1563 0.2800 0.5504; 0.7665 0.7803 0.5263; 0.6511 0.1566 0.5238; 0.2679 0.7632 0.5224; 0.7687 0.4811 0.4779; 0.1519 0.0879 0.4768; 0.2661 0.4640 0.4742; 0.6557 0.9641 0.4500; 0.1581 0.7586 0.4358; 0.7622 0.2617 0.4118; 0.6580 0.6366 0.4089; 0.2636 0.2420 0.4082; 0.7629 0.9674 0.3638; 0.1574 0.5649 0.3611; 0.2630 0.9398 0.3598; 0.6515 0.4378 0.3344; 0.1430 0.2384 0.3213; 0.7874 0.7380 0.3027; 0.6340 0.0961 0.2949; 0.2786 0.7243 0.2908; 0.7340 0.4165 0.2508; 0.1034 0.0467 0.2447; 0.2388 0.4048 0.2443", "Hf": "0.5184 0.2738 0.6977; 0.5010 0.7522 0.6977; 0.0209 0.5297 0.6485; 0.0026 0.0478 0.6450; 0.5094 0.2388 0.5852; 0.5195 0.7544 0.5806; 0.0168 0.0129 0.5343; 0.0169 0.5288 0.5301; 0.5161 0.7153 0.4703; 0.5177 0.2325 0.4664; 0.0195 0.4911 0.4192; 0.0125 0.0073 0.4157; 0.5059 0.1960 0.3561; 0.5222 0.7109 0.3519; 0.0149 0.9719 0.3055; 0.0018 0.4891 0.2999"}}, "notes_on_the_results": {"doubts": ["This film has left the phase that it was cut from, so its values are those of what it became, and its energy for each area isn't that phase's surface energy. ", "Some of its molecules are on no cation, and can turn at little cost, so its levels and the vacuum's step are those of just one of many nearly tied arrangements.", "The bare film leaves this phase, so the energy of the change from it includes that, and is only rough. "]}, "run_times": ["a crystal's r²SCAN+rVV10 relaxation in VASP, with steps from PET-MAD, 6 runs (12 atoms): 264 to 519 s each on 8 vCPUs (AMD EPYC).", "a search of the faces with the learned potential PET-MAD, 5 runs (48 to 66 atoms): 298 to 1,070 s each on 16 vCPUs (AMD EPYC, Intel Xeon).", "a film's r²SCAN+rVV10 relaxation in VASP, with steps from PET-MAD, 16 runs (48 to 66 atoms): 314 to 2,251 s each on 16 vCPUs (AMD EPYC, Intel Xeon).", "relaxations with the learned potential PET-MAD, 3 runs (48 to 66 atoms): 67 to 141 s each on 8 vCPUs (AMD EPYC, Intel Xeon).", "a film's single points in VASP, in r²SCAN+rVV10, r²SCAN, PBEsol and the LDA, with Bader's charges by critic2, 2 runs (48 to 66 atoms): 440 to 1,125 s each on 16 vCPUs (Intel Xeon).", "a film's one-shot HSE06 single point in VASP, after one in r²SCAN+rVV10, 2 runs (48 to 66 atoms): 678 to 1,076 s each on 16 vCPUs (AMD EPYC).", "a crystal's single points in VASP, in r²SCAN+rVV10, r²SCAN, PBEsol and the LDA, with Bader's charges by critic2, 2 runs (12 atoms): 151 to 262 s each on 8 vCPUs (AMD EPYC).", "a crystal's one-shot HSE06 single point in VASP, after one in r²SCAN+rVV10, 3 runs (12 atoms): 135 to 154 s each on 8 vCPUs (AMD EPYC).", "a crystal's r²SCAN+rVV10 relaxation in VASP, with steps from PET-MAD, 3 runs (12 to 24 atoms): 415 to 482 s each on 16 vCPUs (AMD EPYC).", "a crystal's single points in VASP, in r²SCAN+rVV10, r²SCAN, PBEsol and the LDA, with Bader's charges by critic2 (12 atoms): 176 s on 16 vCPUs (AMD EPYC).", "a film's HSE06 single point in VASP, after one in r²SCAN+rVV10 (48 atoms): 4,275 s on 32 vCPUs (AMD EPYC).", "a crystal's HSE06 single point in VASP, after one in r²SCAN+rVV10 (12 atoms): 628 s on 32 vCPUs (AMD EPYC).", "a molecule's r²SCAN+rVV10 relaxation in VASP, and its single points in the other functionals (3 atoms): 457 s on 16 vCPUs (AMD EPYC)."]}